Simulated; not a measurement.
{"formula": "Mo4Rh3Pt2", "space_group": "C2/m", "property": "relaxed structure and formation energy", "method": {"name": "r²SCAN", "program": "dft", "known_error": "On alloys and other crystals with few anions or none in our tests, it missed measured formation enthalpies by 0.05 eV per atom and volumes by 1.5% on average. Its competing phases and elements may have used any of our builds. Put on one zero, their energies agreed within 0.13 meV per atom in nine of ten, but about one magnetic run in fifty ended in another state."}, "notes": ["A learned potential took the relaxation's first steps, and DFT finished it. No distortion of lower symmetry was looked for, except any that an order of spins or orbitals brings, so the crystal may be unstable against one.", "The values with spin–orbit coupling rest on a further run, with no atom moved. All the others leave it out.", "The hull is built from a list of measured and predicted phases of these elements, in the same method. Most of those were relaxed by a learned potential and then loosely by DFT, which in a few left the potential's cell as it was.", "In our tests the cohesive energies of 22 transition metals missed by 0.4 eV per atom on average, and a compound carries its elements' errors in proportion.", "The states at the Fermi level are averaged over about 0.1 eV.", "A label such as Mo1 counts that element's sites, in the structure's order.", "The formation energy is relative to bcc Mo, fcc Rh and fcc Pt.", "Our list of phases has no other structure of this formula, so none was compared."], "values": {"formation_energy_eV_per_atom": -0.231, "energy_above_hull_meV_per_atom": 61, "cohesive_energy_eV_per_atom": 5.81, "band_gap_eV": 0.0, "states_at_fermi_level_per_eV_per_atom": 0.7, "unenhanced_sommerfeld_coefficient_mJ_per_K2_per_mol_of_atoms": 1.66, "density_g_per_cm3": 13.56, "volume_Å3_per_atom": 14.73, "magnetic_order": "none", "formation_energy_with_spin_orbit_eV_per_atom": -0.23, "band_gap_with_spin_orbit_eV": 0.0, "states_at_fermi_level_with_spin_orbit_per_eV_per_atom": 0.71, "dimensions_of_bonding": 3, "is_polar": false, "nearest_neighbours_Å": {"Mo–Rh": 2.69, "Rh–Pt": 2.7}, "neighbours": {"Mo1": "6 Rh at 2.69 to 2.78 Å, 3 Mo (1 at 2.71 and 2 at 2.76 Å) and 3 Pt (2 at 2.79 and 1 at 2.82 Å) [cuboctahedron]", "Mo2": "4 Rh (1 at 2.70, 1 at 2.76 and 2 at 2.79 Å), 4 Pt (1 at 2.71, 2 at 2.74 and 1 at 2.77 Å) and 4 Mo (2 at 2.74 and 2 at 2.76 Å) [cuboctahedron]", "Rh1": "4 Pt at 2.70 Å and 8 Mo (2 at 2.76, 2 at 2.77 and 4 at 2.79 Å) [cuboctahedron]", "Rh2": "6 Mo (2 at 2.69, 2 at 2.70 and 2 at 2.78 Å), 3 Pt (2 at 2.74 and 1 at 2.83 Å) and 3 Rh (1 at 2.74 and 2 at 2.82 Å) [cuboctahedron]", "Pt": "5 Rh (2 at 2.70, 2 at 2.74 and 1 at 2.83 Å) and 7 Mo at 2.71 to 2.82 Å [cuboctahedron]"}, "shortest_distances_of_other_pairs_Å": {"Pt–Pt": 3.75}, "lowest_mixture_of_other_formulas": [{"formula": "Mo2RhPt", "space_group": "Pmm2", "share_of_atoms": 0.444, "formation_energy_eV_per_atom": -0.29, "structure_is_from": "OQMD"}, {"formula": "MoRh2", "space_group": "Pnma", "share_of_atoms": 0.333, "formation_energy_eV_per_atom": -0.256, "structure_is_from": "Alexandria"}, {"formula": "MoPt", "space_group": "Pmma", "share_of_atoms": 0.222, "formation_energy_eV_per_atom": -0.348, "structure_is_from": "the Materials Project"}], "energy_above_that_mixture_meV_per_atom": 61}, "structure": {"cell": {"a": 8.829, "b": 3.89, "c": 8.238, "beta": 110.41}, "sites": [["Mo", "4i", 0.0085, 0, 0.3391], ["Mo", "4i", 0.3335, 0, 0.1132], ["Rh", "2a", 0, 0, 0], ["Rh", "4i", 0.3346, 0, 0.4409], ["Pt", "4i", 0.3328, 0, 0.7837]], "relaxed_in": "r²SCAN", "before_relaxation": {"source": "a calculated one from the Alexandria database", "space_group": "C2/m", "cell": {"a": 8.878, "b": 3.919, "c": 8.309, "beta": 110.13}, "sites": [["Mo", "4i", 0.0078, 0, 0.3387], ["Mo", "4i", 0.3333, 0, 0.1123], ["Rh", "2a", 0, 0, 0], ["Rh", "4i", 0.335, 0, 0.4405], ["Pt", "4i", 0.333, 0, 0.7836]]}}, "notes_on_the_results": {"notes": ["No lower state came from starting with parallel or opposed spins."]}, "run_times": {"relaxation_and_ground_state": ["The learned potential PET-MAD, first guess at the structure, which DFT may not use (9 atoms): 16 s on 4 vCPUs (AMD EPYC).", "r²SCAN single point, 9 runs (9 atoms): from 15 s (240 k-points, light settings) to 61 s (240 k-points, spin-polarised, light settings) on 4 vCPUs (Intel Xeon), summing to 5.3 min.", "r²SCAN single point, 3 runs: from 7 s (9 atoms, 675 k-points) to 17 s (18 atoms, 120 k-points, spin-polarised, light settings) on 16 vCPUs (AMD EPYC), summing to 37 s.", "r²SCAN relaxation, 2 runs (9 atoms): 8 s (288 k-points, 6 steps) and 17 s (675 k-points, 5 steps) on 16 vCPUs (AMD EPYC).", "r²SCAN single point with band energies (9 atoms, 320 k-points, bands at 482 k-points): 13 s on 16 vCPUs (Intel Xeon).", "r²SCAN single point with density of states (9 atoms, 144 k-points, 1,152-point k-mesh for the density of states): 10 s on 16 vCPUs (AMD EPYC).", "r²SCAN+SOC single point with density of states (9 atoms, 144 k-points, 1,152-point k-mesh for the density of states): 42 s on 16 vCPUs (Intel Xeon).", "Together these used 56 vCPU-minutes."]}}